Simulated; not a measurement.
{"formula": "Li2In2SiSe6", "space_group": "Cc", "property": "relaxed structure and ground state", "method": {"name": "optB88-vdW", "program": "VASP 6.6.1", "in_general": "The crystal is relaxed with density functional theory in VASP, a plane-wave PAW code, using optB88-vdW, a nonlocal van der Waals functional, with spin. DFT starts from a learned potential's guess (PET-MAD or PET-OMat) where that lies near the starting structure, and from the starting structure too where the guess goes far. A few collinear magnetic orders are tried wherever a moment survives, and the relaxation keeps the starting symmetry unless such an order lowers it. All this is at 0 K, for perfectly ordered crystals, without zero-point energy, spin–orbit coupling or a Hubbard U. VASP gives the energies, forces and stresses, and our own optimiser moves the atoms and the cell, with the stress corrected for the finite cutoff."}, "values": {"volume_Å3_per_atom": 25.71, "density_g_per_cm3": 4.38, "formation_energy_eV_per_atom": -0.765, "band_gap_eV": 1.34, "least_direct_gap_eV": 1.34, "magnetic_order": "none"}, "structure": {"cell": {"a": 12.781, "b": 7.397, "c": 12.743, "beta": 110.12}, "sites": [["Li", "4a", 0, 0.1027, 0], ["Li", "4a", 0.2099, 0.3036, 0.6655], ["In", "4a", 0.0223, 0.4002, 0.3129], ["In", "4a", 0.343, 0.0683, 0.0094], ["Si", "4a", 0.2751, 0.2329, 0.2518], ["Se", "4a", 0.0187, 0.2515, 0.4998], ["Se", "4a", 0.1965, 0.2679, 0.0626], ["Se", "4a", 0.2026, 0.021, 0.8012], ["Se", "4a", 0.2318, 0.4807, 0.337], ["Se", "4a", 0.394, 0.2406, 0.6211], ["Se", "4a", 0.4644, 0.2495, 0.3021]], "relaxed_in": "optB88-vdW", "starting_structure": "a measured one from the Crystallography Open Database", "before_relaxation": {"space_group": "Cc", "cell": {"a": 12.621, "b": 7.379, "c": 12.58, "beta": 109.7}, "sites": [["Li", "4a", 0, 0.099, 0], ["Li", "4a", 0.2094, 0.312, 0.6569], ["In", "4a", 0.0208, 0.4053, 0.3112], ["In", "4a", 0.3433, 0.0672, 0.0079], ["Si", "4a", 0.2745, 0.2318, 0.2524], ["Se", "4a", 0.0157, 0.2563, 0.4948], ["Se", "4a", 0.1995, 0.2632, 0.0634], ["Se", "4a", 0.2034, 0.0186, 0.8032], ["Se", "4a", 0.2287, 0.4793, 0.3331], ["Se", "4a", 0.3962, 0.2323, 0.6213], ["Se", "4a", 0.4631, 0.2473, 0.3029]]}}, "measured": ["Measured at an unlisted temperature: a = 12.621 Å, b = 7.379 Å, c = 12.580 Å and β = 109.70° (Yin et al., Inorganic Chemistry, 2012; COD 4329225). The relaxed volume is 2.6% larger. In the measured cell, the relaxed fractional coordinates put every atom within 0.11 Å of its measured place."], "notes_on_the_results": {"notes": ["Relaxed Li₂In₂SiSe₆: space group Cc, 22 atoms in the primitive cell, 25.71 Å³ per atom, 4.38 g/cm³", "Neighbours: Li1 and Li2 have 4 Se at 2.63 to 2.74 Å [LiSe₄, with angles of 86 to 124°]. In1 and In2 have 4 Se at 2.64 to 2.68 Å [InSe₄, with angles of 92 to 118°]. Si has 4 Se (2 at 2.28 and 2 at 2.29 Å) [SiSe₄ tetrahedron, angles 103 to 117°]. Se1 has 2 Li at 2.63 and 2.65 Å and 2 In at 2.64 and 2.65 Å. Se2, Se3, Se4 and Se6 have 1 Si at 2.28 to 2.29 Å, 1 In at 2.65 to 2.68 Å and 1 Li at 2.64 to 2.74 Å. Se5 has 2 In at 2.64 and 2.65 Å and 2 Li at 2.64 and 2.65 Å. The shortest Li–Si distance is 3.61 Å, In–Si 3.69 Å and In–In 3.94 Å.", "DFT ends in this structure both from the starting structure and from a learned potential's guess.", "Formation energy: −0.765 eV per atom, from bcc Li (space group Im-3m), tetragonal In (space group I4/mmm), Si (space group Fd-3m) and trigonal Se (space group P3_121).", "Magnetism: no moments survive from a start with parallel spins.", "Band gap (optB88-vdW): 1.34 eV, direct, at Γ."]}, "run_times": {"this_calculation": ["The learned potential PET-MAD, first guess at the structure, which DFT may not use (22 atoms): 19 s on 4 vCPUs (AMD EPYC).", "VASP, optB88-vdW single point, 3 runs (22 atoms): from 2.0 min to 2.1 min (both of those: 15 k-points, spin-polarised, light settings) on 32 vCPUs, summing to 6.2 min.", "The learned potential PET-OMat, finite-difference Hessian to precondition DFT's relaxation, 2 runs (22 atoms): 17 s each on 4 vCPUs (AMD EPYC).", "VASP, optB88-vdW relaxation, 2 runs (22 atoms): 3.3 min (15 k-points, 3 steps) and 5.8 min (9 k-points, 5 steps) on 32 vCPUs (AMD EPYC).", "VASP, optB88-vdW single point with band energies (22 atoms, 18 k-points, bands at 59 k-points): 5.4 min on 32 vCPUs (AMD EPYC).", "Together these used 11 vCPU-hours."]}}